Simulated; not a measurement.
{"series": "Capture at the levels of Cu_Mg in rock-salt MgO", "what_changes": "the charge", "about": "These values are gathered from the members' own records, and the series may have further members that aren't given here. A pair of members is compared in the methods that have both. The methods disagree on it if two put it in opposite orders, each by more than any stated margin, and it's otherwise too close to tell if one is within that margin. Signs are counted likewise. A percentage is null where the mean size is within the margin. Agreement between methods doesn't show that they're right.", "quantities": [{"quantity": "the level above the valence band, in eV", "methods_and_checks": ["DFT, in supercells of 120 to 224 sites, with the screened hybrid HSE06, r²SCAN with 1/ε∞ of exact exchange (DD-r²SCAN), the middle-range hybrid HISS and plain r²SCAN. Each has its own band edges and its own curves, along the line between the two charges' minima. A small v is a vacancy. HSE06's levels passed their lab check, missing 55 measured ones, mostly in Si, Ge and GaN, by 0.13 eV on average (10% of the gap), while HISS's and r²SCAN's failed it. HSE06's differences within a host missed by 0.14 eV, nearly their own mean size, its only three in oxides were about 0.4 eV too shallow, and no gate oxide or silicon nitride was checked."], "members": [{"member": "(+1/0)", "HSE06": 1.39, "DD-r²SCAN": 2.2, "HISS": 1.63, "r²SCAN": 1.18}, {"member": "(0/-1)", "HSE06": 3.8, "DD-r²SCAN": 5.23, "HISS": 4.38, "r²SCAN": 3.1}], "agreement": {"margin": 0.03, "all methods": {"on_each_member's_sign": {"agree": 2, "disagree": 0}, "on_each_pair's_order": {"disagree": 0}}, "DD-r²SCAN against HSE06": {"on_each_member's_sign": {"agree": 2, "disagree": 0}, "on_each_pair's_order": {"disagree": 0}, "mean_difference": 1.12, "mean_absolute_difference_as_percent_of_the_mean_size": 43.2, "mean_absolute_difference_in_changes_between_members_as_percent_of_their_mean_size": 25.7}, "HISS against HSE06": {"on_each_member's_sign": {"agree": 2, "disagree": 0}, "on_each_pair's_order": {"disagree": 0}, "mean_difference": 0.41, "mean_absolute_difference_as_percent_of_the_mean_size": 15.8, "mean_absolute_difference_in_changes_between_members_as_percent_of_their_mean_size": 14.1}, "r²SCAN against HSE06": {"on_each_member's_sign": {"agree": 2, "disagree": 0}, "on_each_pair's_order": {"disagree": 0}, "mean_difference": -0.455, "mean_absolute_difference_as_percent_of_the_mean_size": 17.5, "mean_absolute_difference_in_changes_between_members_as_percent_of_their_mean_size": 20.3}}}, {"quantity": "the mean of the two charges' relaxation energies, in eV", "methods_and_checks": ["DFT, in supercells of 120 to 224 sites, with the screened hybrid HSE06, r²SCAN with 1/ε∞ of exact exchange (DD-r²SCAN), the middle-range hybrid HISS and plain r²SCAN. Each has its own band edges and its own curves, along the line between the two charges' minima. A small v is a vacancy. These missed their lab check: 20 in HSE06, mostly in GaN, were too large by 0.17 eV on average (53% of their mean), as an offset and not a factor, though changes within a host were good to 28%."], "members": [{"member": "(+1/0)", "HSE06": 1.18, "DD-r²SCAN": 1.34, "HISS": 1.29, "r²SCAN": 1.08}, {"member": "(0/-1)", "HSE06": 1.41, "DD-r²SCAN": 1.49, "HISS": 1.51, "r²SCAN": 1.3}], "agreement": {"margin": 0.03, "all methods": {"on_each_member's_sign": {"agree": 2, "disagree": 0}, "on_each_pair's_order": {"disagree": 0}}, "DD-r²SCAN against HSE06": {"on_each_member's_sign": {"agree": 2, "disagree": 0}, "on_each_pair's_order": {"disagree": 0}, "mean_difference": 0.12, "mean_absolute_difference_as_percent_of_the_mean_size": 9.3, "mean_absolute_difference_in_changes_between_members_as_percent_of_their_mean_size": 34.8}, "HISS against HSE06": {"on_each_member's_sign": {"agree": 2, "disagree": 0}, "on_each_pair's_order": {"disagree": 0}, "mean_difference": 0.105, "mean_absolute_difference_as_percent_of_the_mean_size": 8.1, "mean_absolute_difference_in_changes_between_members_as_percent_of_their_mean_size": 4.3}, "r²SCAN against HSE06": {"on_each_member's_sign": {"agree": 2, "disagree": 0}, "on_each_pair's_order": {"disagree": 0}, "mean_difference": -0.105, "mean_absolute_difference_as_percent_of_the_mean_size": 8.1, "mean_absolute_difference_in_changes_between_members_as_percent_of_their_mean_size": 4.3}}}, {"quantity": "the classical barrier to capturing an electron, in eV, where the level is in the gap and the curves give one under 2.5", "methods_and_checks": ["DFT, in supercells of 120 to 224 sites, with the screened hybrid HSE06, r²SCAN with 1/ε∞ of exact exchange (DD-r²SCAN), the middle-range hybrid HISS and plain r²SCAN. Each has its own band edges and its own curves, along the line between the two charges' minima. A small v is a vacancy. These missed their lab check: half of 16 in HSE06 were 0.12 to 2.3 eV where the measured activation energy is under 0.09, so a high one doesn't show that the real capture is slow."], "members": [{"member": "(+1/0)", "note": "HSE06's is over 2.5. r²SCAN's rests on an extended curve."}, {"member": "(0/-1)"}]}, {"quantity": "the classical barrier to capturing a hole, in eV, where the level is in the gap and the curves give one under 2.5", "methods_and_checks": ["DFT, in supercells of 120 to 224 sites, with the screened hybrid HSE06, r²SCAN with 1/ε∞ of exact exchange (DD-r²SCAN), the middle-range hybrid HISS and plain r²SCAN. Each has its own band edges and its own curves, along the line between the two charges' minima. A small v is a vacancy. These missed their lab check: half of 16 in HSE06 were 0.12 to 2.3 eV where the measured activation energy is under 0.09, so a high one doesn't show that the real capture is slow."], "members": [{"member": "(+1/0)", "note": "r²SCAN's rests on an extended curve.", "HSE06": 0.02, "HISS": 0.04, "r²SCAN": 0.01}, {"member": "(0/-1)", "note": "HSE06's, HISS's and r²SCAN's rest on an extended curve."}]}]}